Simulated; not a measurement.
{"step": "Rh(acac)(CO)2* → Rh(acac)(CO)* + CO*", "covered_by": "NH*, 9 in the cell, or 5.7 a nm²", "abbreviations": {"acac": "acetylacetonate, C5H7O2"}, "face": "Rh(111)", "about": "Part of a network of reactions for the thermal atomic layer deposition of Rh on itself. The slab was cut from the crystal at rev-vdW-DF2's lattice (a = 3.811 Å), and is 6.6 Å thick, with its lowest 50% of atoms held. In rev-vdW-DF2's tests of this slab with Cl, CO and an adatom, a finer k-mesh than the energies' moved an energy of adsorption by up to 0.01 eV (0.6%), a wider cell (where the site was the same) by 0.04 eV (2.1%), and more held layers by 0.06 eV (3.0%), where the percentages are of those energies' mean size. The clean slab has no moment in rev-vdW-DF2, but r²SCAN+rVV10 has a magnetic state that is 3 meV an atom lower, which isn't used.", "method": "Plane-wave PAW DFT in our DFT code. rev-vdW-DF2 made the structures and vibrations, from starts that learned potentials proposed, and r²SCAN+rVV10, optB88-vdW and RPBE are single points on those structures. optB88-vdW is close kin to rev-vdW-DF2, so their agreement shows little. RPBE has no dispersion, so it binds large fragments too weakly, to the slab and to each other. A star marks what is adsorbed. Energies are electronic, with no zero-point energy unless they say so. PET-MAD ran with D3 dispersion. The slab is Rh100, with its lowest 50 atoms held, in a cell of 1.57 nm² by 25 Å, with a dipole correction. Its k-mesh is 2×2 shifted for structures and 3×3 for energies, which are extrapolated from a Gaussian smearing of 0.2 eV. Each energy had a search for lower electronic states. rev-vdW-DF2's also tested for a magnet, and the other methods have spin only where it found one. In a bond or a structure the slab's atoms are marked (s) and the layer's (l), and z is from the slab's highest atom under the layer alone. Atoms count as bonded within 1.22 times the sum of their covalent radii plus 0.1 Å, and hollows of different stacking aren't told apart. Wavenumbers are with the slab held still, so by the reduced mass the stretch of a bond to one of its atoms is too low, by up to about half where that atom is much the lighter. The layer is held still too, so the stretch of a heavy atom's bond to one of its light atoms can be several times too low. The layer's copies are spectators, and whatever the equation names is added to them. Every structure has that same count, which stay whole on the slab but are arranged anew, and its energy is taken against the layer alone, as its own search arranged it, which needn't be the lowest way. What is added can squeeze the spectators into the rest of a small cell, which can cost more than on a wide face at this coverage. Only a metal atom that is added, bare or in a complex, may bond to spectators, and not if one of its ligands is their like. Any other bond to one counts as another species, and so as another step. Whether such a layer would form, or last at a process's temperature, isn't tested here. Each reactant and product is at its lowest found, in a cell of its own with the whole layer. But Rh(acac)(CO)2* was sought by landing the free molecule, so a lower form may lie behind a barrier. A path may pass through such a form, and the values still count from the given one.", "the_layer_alone_in_rev-vdW-DF2": {"copies_by_their_bonds": {"N to 3 Rh": 9}}, "search": "The learned potential PET-MAD began 18 scans and 40 guesses with the bonds half made, tried tops in 64 further arrangements of the spectators, and refined the lowest. DFT tried 3 of its lowest paths, and a lower one may exist. Moves between sites, of the spectators too, are taken to be faster than the step.", "known_errors": ["Against 15 barriers of small molecules on Ru, Rh, Ir and NiAl, derived from measurements (three are those of functionals that match molecular beams, one of them RPBE), the mean absolute error was 0.41 eV (46% of the mean size) in rev-vdW-DF2, 0.50 (55%) in r²SCAN+rVV10, 0.35 (39%) in optB88-vdW and 0.16 (18%) in RPBE. On average rev-vdW-DF2 put the 7 from the gas 0.56 eV (77%) too low, the 5 splittings on the surface 0.29 eV (31%) too low and the 3 recombinations 0.28 eV (22%) too high. In rev-vdW-DF2, 29 differences between them of over 0.2 eV (0.87 on average) were 58% off, and 86% had the right sign. So rev-vdW-DF2 missed our pass mark (0.2 eV and 25%, with differences under 50% off and 85% right in sign). RPBE met it. Trends between faces are barely tested. No measured case had a halogen, a precursor or a large ligand, or was on Mo or a silicide.", "In all 26 whole reactions that were checked against tabulated enthalpies (of metal halides, carbonyls and RuO₄), all four methods put the way from the gaseous precursor to the film too far uphill, by a mean 1.6 to 1.9 eV a molecule (47% to 57% of the mean size). Their spread doesn't show this error, and how it's shared among the steps is unknown.", "That check is of clean faces. Among spectators only two values were checked, water's binding among O on Ru and CO's barrier to burning among O on Rh (with 0.44 of a layer, against the measured 0.5), and the mean absolute error was 0.18 eV (20% of the mean size) in rev-vdW-DF2, 0.33 (37%) in r²SCAN+rVV10, 0.18 (21%) in optB88-vdW and 0.27 (30%) in RPBE. These are too few for a pass.", "A lower arrangement may exist. A fragment that is no step's reactant has seldom had such a start.", "Of 161 random states and tops on covered faces, a search twice as long from another seed found one lower by over 0.1 eV for 29 (18%), by 1.12 eV at most, and only a higher one for 25. It found one for 1 of the 2 that had none.", "In 14 random cases with no spin in the narrower cells, VASP's r²SCAN+rVV10 gave the saddles' heights over their two ends within 0.008 eV of this program's on average (1.0% of their mean size), and 0.04 eV at worst."], "outcome": "The top is a saddle that was converged on DFT's forces, with a negative curvature along its mode. DFT relaxations from its two sides gave the structures before and after it. Those could stop at 0.05 eV/Å, so either may be a shelf and no true minimum.", "top_above_the_reactants_eV": {"covered": {"rev-vdW-DF2": 0.33, "r²SCAN+rVV10": 0.31, "optB88-vdW": 0.34, "RPBE": 0.32, "range": "0.03 eV, 9% of their mean size (0.03 eV without RPBE)"}, "clean": {"rev-vdW-DF2": 0.24, "r²SCAN+rVV10": 0.23, "optB88-vdW": 0.25, "RPBE": 0.24}}, "top_above_the_free_molecule_eV": {"covered": {"rev-vdW-DF2": -2.1, "r²SCAN+rVV10": -2.63, "optB88-vdW": -2.19, "RPBE": 0.13, "range": "2.76 eV, 157% of their mean size (0.53 eV without RPBE)", "signs": "differ, but only by RPBE's"}, "clean": {"rev-vdW-DF2": -3.03, "r²SCAN+rVV10": -3.71, "optB88-vdW": -3.02, "RPBE": -0.44}}, "rise_of_the_top_from_the_clean_face_eV": {"rev-vdW-DF2": 0.94, "r²SCAN+rVV10": 1.08, "optB88-vdW": 0.83, "RPBE": 0.56, "range": "0.52 eV, 61% of their mean size (0.25 eV without RPBE)", "signs": "agree"}, "entrance": "PET-MAD pressed the molecule through the layer onto the slab and lifted it off in several ways, and DFT relaxed only the highest point of the lowest one or two, with the height of its centre held and springs that keep its bonds from stretching far, which can raise it. A point whose layer then moved by over 0.8 Å is passed over, so the easiest way in may be lower. It lay 3.1 Å from the slab, and at -0.61 eV against the free molecule in rev-vdW-DF2. So no clear barrier over the gas was seen, but the potential may hide one further in.", "rates": {"about": "By transition-state theory, at kT/h over the highest in free energy of the top and the two sides, with no tunnelling, diffusion or count of equivalent paths. Where two fragments meet, a constant is per site, and is to be multiplied by both coverages. The adsorbate's atoms vibrate harmonically on a rigid slab, with imaginary modes and those under 50 cm⁻¹ raised to that, which understates the entropy of what is loosely bound. They leave out the layer's own vibrations and the entropy of its arrangements. The products apart have no energy here, so no rise to them is counted.", "°C": [200, 300, 400], "forward": {"rev-vdW-DF2_zero_point_change_to_the_top_eV": -0.03, "rev-vdW-DF2_prefactor_over_the_top_at_300_°C_per_s": "1.0e+13", "log10_rate_constant_per_s": {"rev-vdW-DF2": [9.8, 10.4, 10.8], "r²SCAN+rVV10": [9.9, 10.5, 10.9], "optB88-vdW": [9.6, 10.2, 10.7], "RPBE": [9.8, 10.4, 10.8], "range": [0.3, 0.3, 0.2], "range_without_RPBE": [0.3, 0.3, 0.2]}}, "from_the_gas": {"about": "Of an ideal gas that is trapped at every collision, and then either leaves or takes this step, on 15 sites a nm². It assumes a free way to where the path begins, which may be a ready hole in the layer, so the real chance may be orders of magnitude lower.", "collisions_per_site_and_s_at_10_Pa": [5000.0, 4600.0, 4200.0], "log10_chance_per_collision_if_the_way_in_is_free": {"rev-vdW-DF2": [0.0, 0.0, 0.0], "r²SCAN+rVV10": [0.0, 0.0, 0.0], "optB88-vdW": [0.0, 0.0, 0.0], "RPBE": [-7.6, -7.2, -7.0], "range": [7.6, 7.2, 7.0], "range_without_RPBE": [0.0, 0.0, 0.0]}}}, "in_rev-vdW-DF2": {"apart": {"Rh(acac)(CO)2*": "Rh to 3 Rh; C to 1 Rh (×2)"}, "along_the_path": {"before": {"eV_against_the_top_on_the_structures_mesh": -0.33, "parting_Rh1–C16_Å": 2.03, "bonded": "Rh to 3 Rh; C to 1 Rh (×2)"}, "top": {"eV_against_the_top_on_the_structures_mesh": 0.0, "parting_Rh1–C16_Å": 2.65, "bonded": "Rh to 3 Rh; C to 2 Rh; C to 1 Rh"}, "after": {"eV_against_the_top_on_the_structures_mesh": -0.24, "parting_Rh1–C16_Å": 3.13, "bonded": "Rh to 3 Rh; C to 3 Rh; C to 1 Rh"}}, "at_the_top": {"bonds_to_the_slab_Å": {"Rh1–Rh(s)": [2.55, 2.68, 2.68], "C16–Rh(s)": [1.87, 2.52], "C18–Rh(s)": [1.96]}, "own_bonds_Å": {"C2–C6": 1.51, "Rh1–O7": 2.05, "C6–O7": 1.28, "C6–C8": 1.4, "C8–C10": 1.41, "C10–C11": 1.51, "Rh1–O15": 2.06, "C10–O15": 1.27, "C16–O17": 1.18, "Rh1–C18": 1.97, "C18–O19": 1.19}, "bader_charge_e": -0.51, "bader_charges_e": {"Rh1": 0.61, "C2": 0.01, "C6": 0.75, "O7": -1.08, "C8": -0.08, "C10": 0.77, "C11": 0.01, "O15": -1.07, "C16": 0.85, "O17": -1.13, "C18": 0.82, "O19": -1.12}, "work_function_eV": {"the_layer_alone": 3.68, "with_it": 3.87}, "wavenumbers_cm-1": "240i 46 47 53 56 79 82 106 121 131 137 147 178 187 225 237 241 250 271 362 408 419 427 429 465 513 533 587 640 667 768 921 928 1002 1008 1013 1015 1179 1247 1336 1339 1385 1413 1419 1427 1441 1494 1525 1764 1848 2912 2924 2992 3000 3040 3044 3093", "to_the_nearest_spectators_Å": ["C8–H(l) 2.32", "H5–H(l) 2.49", "O7–H(l) 2.53"], "structure_Å": "Rh1 0.00 0.00 2.05; C2 -3.73 -1.09 3.93; H3 -3.43 -2.04 4.38; H4 -4.43 -0.57 4.60; H5 -4.24 -1.31 2.98; C6 -2.52 -0.26 3.62; O7 -1.61 -0.89 2.96; C8 -2.47 1.09 4.01; H9 -3.31 1.47 4.59; C10 -1.42 1.99 3.76; C11 -1.54 3.43 4.20; H12 -1.74 4.04 3.30; H13 -0.59 3.77 4.63; H14 -2.35 3.58 4.92; O15 -0.34 1.73 3.13; C16 0.88 -2.47 1.67; O17 1.08 -2.88 2.76; C18 1.87 0.61 1.98; O19 2.64 0.83 2.86; Rh(s) 0.34 -1.73 0.04; Rh(s) -1.00 0.59 -0.22; Rh(s) 1.66 0.62 0.04; Rh(s) 1.69 -4.05 -0.11; H(l) -3.53 2.00 2.15; H(l) -6.33 -2.42 2.19; H(l) -2.32 -3.15 2.10"}}, "run_times": ["a search for a fragment's layers with the learned potential PET-MAD (162 atoms): 2,649 s on 16 vCPUs (AMD EPYC).", "anneals by molecular dynamics, and relaxations with a learned potential, and not DFT (118 atoms): 111 s on one shared H100.", "relaxations with a learned potential, and not DFT (118 atoms): 1 s on one shared H100.", "rev-vdW-DF2 relaxation of a slab in our DFT code, 4 runs (118 atoms): 83 to 121 s each on 16 vCPUs (AMD EPYC).", "rev-vdW-DF2 single point on a slab in our DFT code, with a search for lower electronic states, 4 runs (118 to 137 atoms): 56 to 1,298 s each on 16 vCPUs (AMD EPYC).", "a search for a fragment's poses with the learned potential PET-MAD (119 atoms): 940 s on 16 vCPUs (AMD EPYC).", "a search for a step's saddles with the learned potential PET-MAD, 2 runs (119 to 137 atoms): 701 to 1,579 s each on 16 vCPUs (AMD EPYC).", "a search for a fragment's poses among spectators with the learned potential PET-MAD (137 atoms): 1,206 s on 16 vCPUs (AMD EPYC).", "rev-vdW-DF2 search for a saddle and its ends in our DFT code, with the learned potential PET-MAD choosing the steps (137 atoms): 1,901 s on 16 vCPUs (AMD EPYC).", "r²SCAN+rVV10 single point on a slab in our DFT code, with a search for lower electronic states, 2 runs (118 to 137 atoms): 341 to 587 s each on 16 vCPUs (AMD EPYC).", "optB88-vdW single point on a slab in our DFT code, with a search for lower electronic states, 2 runs (118 to 137 atoms): 131 to 199 s each on 16 vCPUs (AMD EPYC).", "RPBE single point on a slab in our DFT code, with a search for lower electronic states, 2 runs (118 to 137 atoms): 106 to 171 s each on 16 vCPUs (AMD EPYC).", "rev-vdW-DF2 force constants of an adsorbate by finite differences in our DFT code, 4 runs (137 atoms): 1,359 to 1,808 s each on 16 vCPUs (AMD EPYC)."]}